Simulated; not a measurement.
{"formula": "BiInSe2", "space_group": "R3m", "property": "piezoelectric response", "method": {"name": "r²SCAN+rVV10, from the Berry phases and stresses of strained cells, the Born charges and the vibrations at Γ, at 0 K, with the response to a field in r²SCAN", "program": "dft", "known_error": "In our tests of r²SCAN on three crystals like wurtzite, d₃₃ was 2 to 20% from the measured one, and a soft crystal's coefficients, or those whose electrons' and atoms' parts largely cancel, can be much further off."}, "notes": ["The coefficients are the independent ones of one domain, in Voigt's notation, with x along a and y in the plane of a and b. e is for a held strain, and d for a free crystal. Both change sign in the inverted crystal.", "The remaining notes are on the crystal's structure and ground state.", "The ground state's two gaps alone don't show whether spin–orbit coupling has inverted the bands.", "Without spin–orbit coupling, the gap in r²SCAN+rVV10 of a compound of Pb, Bi or Po can be far wider than the real one, as it is in PbTe and Bi₂Te₃.", "With spin–orbit coupling a gap in r²SCAN+rVV10 is usually too narrow, unless the bands are inverted, so it needn't be nearer the real one than the gap without."], "caution": "Some of these results are doubtful; see the notes after them.", "structure": {"cell": {"a": 4.157, "c": 23.44}, "sites": [["Bi", "3a", 0, 0, 0], ["In", "3a", 0, 0, 0.1759], ["Se", "3a", 0, 0, 0.4023], ["Se", "3a", 0, 0, 0.5879]], "relaxed_in": "r²SCAN+rVV10", "starting_structure": "a calculated one from the Alexandria database"}, "values": {"largest_longitudinal_e_C_per_m2": 2.85, "largest_longitudinal_d_pC_per_N": 86.8, "largest_shear_d_pC_per_N": 82.0, "size_of_hydrostatic_d_pC_per_N": 63.7, "largest_longitudinal_g_mV_m_per_N": 120, "largest_thickness_coupling_k2_percent": 30.4, "largest_shear_thickness_coupling_k2_percent": 12.9, "largest_clamped_film_e31f_C_per_m2": 0.76, "largest_harvesting_figure_GPa": 0.9, "e_C_per_m2": {"e15": 0.58, "e22": -0.43, "e31": 0.68, "e33": 2.85}, "d_pC_per_N": {"d15": 52.4, "d22": -16.7, "d31": -11.6, "d33": 86.8}, "elastic_constants_GPa": {"C11": 56.3, "C12": 24.7, "C13": 18.6, "C33": 37.8, "C44": 12.3, "C14": -1.9}}, "ground_state": {"method": "r²SCAN+rVV10", "program": "dft", "energy_above_hull_meV_per_atom": 115, "magnetic_order": "none"}, "notes_on_the_results": {"notes": ["The longitudinal e is largest in size along c, at +2.85 C/m². Of that, +0.30 comes from the electrons with the atoms held, and +2.55 from the atoms' shifts, to which the vibration at 71 cm⁻¹ (67% In and 31% Se, by kinetic energy) gives +2.71.", "A plate's most nearly longitudinal thickness vibration has a coupling k² of up to 30.4%, with the plate's normal along c. Along it, the static permittivity with the cell held is 55.6, and the stiffness against stretching is 38 GPa. A shear thickness vibration's k² is up to 12.9%, with the normal along (x, y, z) = (0.00, 0.74, 0.67). Its motion is along (x, y, z) = (0.00, −0.60, 0.80), with an e of 1.05 C/m² in size and a stiffness at zero field of 13.3 GPa. The static permittivity along that normal is 63.2.", "In a film that its substrate holds in the plane, the transverse coefficient e₃₁,f, which is the charge on its faces for a stretch in the plane, is up to 0.76 C/m² in size, with the film's normal along (x, y, z) = (0.00, −0.92, 0.40). With that normal, e₃₁,f is −0.76 C/m² for a stretch along (x, y, z) = (1.00, 0.00, 0.00), against +0.26 for one across that. Of the −0.76, −0.78 comes from the electrons with the atoms held, and +0.02 from the atoms' shifts. The harvesting figure e₃₁,f²/ε is up to 0.90 GPa, with the normal along (x, y, z) = (0.00, −0.95, 0.31), where the film's relative permittivity is 73.3.", "In size, the largest longitudinal d is 86.8 pC/N, along c. The largest voltage coefficient g of a plate with electrodes on its faces, which is d over the free crystal's permittivity, both along its normal, is 120 mV m/N, along c. The largest shear coefficient of any cut is 82.0 pC/N in size, with the field along (x, y, z) = (0.00, 0.75, 0.66), and the shear in a plane that contains the field. The hydrostatic coefficient, which is the polarisation that an equal pressure on all sides gives, is 63.7 pC/N in size. For a field along the polar axis, in whichever sense gives the larger result, the least of the three principal strain coefficients is −11.6 pC/N.", "A run warned that its k-mesh is coarse for the Berry phase, since the states at two neighbouring points overlap by only 0.64. So e and the figures that follow from it may be off, by an amount that we haven't tested.", "Spin–orbit coupling more than halves the gap in r²SCAN+rVV10, so these values, which leave it out, may be far off.", "The remaining notes are on the crystal's structure and ground state.", "Another structure of this formula, one built by analogy with a form of TlBiSe₂, in space group R-3m, lies 26 meV per atom below the crystal."]}, "run_times": {"this_property": ["r²SCAN+rVV10 finite-difference Γ-point phonons with their ground state (4 atoms, 392 k-points): 29 s on 16 vCPUs (AMD EPYC).", "r²SCAN DFPT permittivity and Born charges with their ground state (4 atoms, 392 k-points, further k-points of its own for the field's response): 32 s on 16 vCPUs (AMD EPYC).", "r²SCAN+rVV10 single point with Berry-phase polarisation (4 atoms, 11×11×11 k-mesh): 20 s on 4 vCPUs (AMD EPYC).", "r²SCAN+rVV10 single point with Berry-phase polarisation, 4 runs (4 atoms, 11×11×11 k-mesh): 14 to 19 s each on 16 vCPUs (AMD EPYC), summing to 64 s.", "Together these used 35 vCPU-minutes."]}}